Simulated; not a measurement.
{"formula": "MnTi4Se8", "space_group": "C2/m", "property": "band gap", "method": {"name": "HSE06, without phonons or spin–orbit coupling", "program": "dft", "known_error": "In our tests HSE06 and r²SCAN disagreed on which magnets are half-metals, as on Co₂MnSi and Co₂FeSi, and we have no test of one spin's gap against measurement."}, "notes": ["HSE06 exaggerates a metal's splitting of the spins, and can make a half-metal of one that really has no such gap, or no moments.", "The calculation keeps the crystal's symmetry, so it could miss a gap that needs orbitals or charges to order, or atoms to pair.", "The remaining notes are on the crystal's structure and ground state.", "Without a U, r²SCAN can turn an insulating sulfide or selenide with moments into a metal, as r²SCAN did GaV₄S₈ in our tests, though most such metals had no gap in HSE06 either.", "r²SCAN can give a metal moments that are too large, or that the real one lacks, and can choose the wrong order."], "values": {"band_gap_eV": 0.0, "gap_of_one_spin_eV": 0.45}, "structure": {"cell": {"a": 12.456, "b": 7.213, "c": 8.767, "beta": 134.7}, "sites": [["Mn", "2a", 0, 0, 0], ["Ti", "4h", 0, 0.2625, 0.5], ["Ti", "4i", 0.2552, 0, 0.0085], ["Se", "4i", 0.0348, 0, 0.3338], ["Se", "4i", 0.4603, 0, 0.6682], ["Se", "8j", 0.212, 0.2518, 0.1704]], "relaxed_in": "r²SCAN", "starting_structure": "a calculated one, made by putting other elements into a structure from the Materials Project or the Crystallography Open Database and relaxing it with the learned potential PET-OMat"}, "ground_state": {"method": "r²SCAN", "program": "dft", "energy_above_hull_meV_per_atom": 0, "band_gap_eV": 0.0, "magnetic_order": "ferrimagnetic"}, "notes_on_the_results": {"notes": ["The bands touch, cross or nearly do, so any gap is under 0.05 eV.", "The band edges aren't followed once the gap has closed, so how far the bands overlap or have crossed is unknown.", "It is a half-metal in HSE06: the majority spin has a gap of 0.45 eV, with the Fermi level about 0.3 eV above the gap's lower edge.", "In r²SCAN it isn't a half-metal."]}, "run_times": {"this_property": ["HSE06 single point with band energies (13 atoms, 63 k-points, bands at 12 k-points, spin-polarised): 17 min on 16 vCPUs (AMD EPYC).", "HSE06 single point with band energies (13 atoms, 63 k-points, bands at 12 k-points, spin-polarised): 19 min on 32 vCPUs (AMD EPYC).", "PBEsol+U single point, 6 runs (13 atoms, 2×2×2 k-mesh, spin-polarised): 6 to 15 s each on 4 vCPUs, summing to 60 s.", "PBEsol+U search for the lowest filling of the orbitals (13 atoms, 2×2×2 k-mesh, spin-polarised, light settings): 7.8 min on 4 vCPUs (Intel Xeon Platinum 8488C).", "Together these used 15 vCPU-hours."]}}